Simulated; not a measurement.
{"property": "capture of carriers at a defect's level", "host": "hexagonal La₂O₃", "formula": "La2O3", "space_group": "P-3m1", "defect": "C on a site of O", "symbol": "C_O", "level": "(+4/+3)", "method": "Every value is calculated by DFT, and not measured, in our plane-wave PAW DFT code. Each is under its method's name: the screened hybrid HSE06; DD-r²SCAN, which is r²SCAN with a share of 1/ε∞ = 0.225 of unscreened exact exchange; the middle-range hybrid HISS; or plain r²SCAN, whose gap is too narrow. The cell has 120 sites, on r²SCAN's lattice, with one mean-value k-point and smooth cutoffs centred on 510 eV (HSE06 and HISS) and 540 eV (DD-r²SCAN and r²SCAN). Each charge's start came from a search of many sites, shapes and spins in r²SCAN and HSE06, on an earlier build. HSE06 relaxed those starts. To find two states that a downhill path joins, one charge's structure is then given the other charge and relaxed. Each method relaxed both states at those spins, and followed each along the line through the minima, with closed shells kept unpolarised. Lower electronic states were searched for at both minima's structures, and not at the other points. The points take a looser SCF tolerance than the default, which moved a test's energy by under 0.2 meV. Where the carrier leaves its orbital on the defect, the difference of the two curves is extended as a straight line. Levels have Kumagai and Oba's correction (Phys. Rev. B 89, 195205), and count from that method's own band edges. The ions beyond the cell are added, as a second vibration that a point charge displaces, to the relaxation energies, Huang–Rhys factors, light, barriers and cross-sections. Cross-sections follow Alkauskas, Yan and Van de Walle (Phys. Rev. B 90, 075202), on each method's anharmonic curves. All take HSE06's electron–phonon coupling with the bands within 26 meV of the edge, uncorrected for the cell's charge, and a point charge's Sommerfeld factor at HSE06's harmonic mean mass. That analysis is by our own code. There is no spin–orbit coupling, dispersion term, vibrational entropy or narrowing of the gap by vibrations.", "lab_check": {"result": "This kind missed most of the marks that were set before it was compared with measurements. Only its levels passed. The figures are HSE06's, mostly for Si, Ge and GaN, and no gate oxide or silicon nitride was checked.", "levels": "Passed in HSE06 and DD-r²SCAN, and missed in the other two. 55 of 57 were found, and missed by 0.13 eV on average (10% of the gap), and by up to 0.67. DD-r²SCAN's missed by 0.13, HISS's by 0.18 and r²SCAN's by 0.28. Differences within a host missed by 0.14 eV, which is 90% of their mean size, though those over 0.2 eV had the right sign in 93% of pairs. The only three in oxides (Ga₂O₃ and ZnO) were all about 0.4 eV too shallow (34 to 71% of their depth). HSE06's gaps of GaN and AlN are 8% too narrow, and the other hybrids' 5 to 16% too wide. Oxides' gaps may be further off.", "relaxation_energies": "Missed. 20 were too large by 0.17 eV on average (53% of the measured mean), as an offset and not a factor, and the other hybrids' were larger still. In GaN about 0.07 eV of that comes from how the measured ones are defined. Changes within a host were good to 28%, and those over 0.1 eV had the right sign in 96% of pairs. Ten phonon energies were 37% too low, largely as they leave out the ions beyond the cell.", "light": "Missed. All 16 energies were too low, by 0.45 eV on average (17%; DD-r²SCAN's missed by 12% and HISS's by 11%) and by up to 1.3 in ZnO, though changes over 0.2 eV within a host all had the right sign. Ten widths in GaN were within 11% on average, but their order was unreliable.", "cross_sections": "Missed badly. 30 of 44 got a value. The 16 that release under three times their relaxation energy were off by a median factor of 10, and by up to 10⁵. The other 14 were off by a median factor of about 6,000, and by up to 10¹⁰ or more, nearly all too low, as were all 7 at attractive centres.", "barriers": "Missed. The cross-sections' own had a value for only 11, which missed by 0.02 eV on average, or as much as their size. Of the 16 classical barriers on the curves, 8 were under 0.1 eV, and the rest were 0.12 to 2.3 eV. So a high barrier or a small cross-section here doesn't show that the real capture is slow."}, "known_error": "A random sample, of 69 levels of 25 defects, was repeated in HSE06 in a cell about twice as large, at one k-point. In gaps over 2 eV the levels moved by 0.3% of the gap on average, the relaxation energies by 1.5% of their mean and the barriers by 5% of theirs. In narrower gaps those were 1.3%, 7% and 27%, the last mostly in a few cases. Cross-sections typically moved under twofold, but at worst by over 10⁵ (in Ge). By the later, fuller set of those repeats, about one in nine distances between the minima, and one in seven Huang–Rhys factors, moved by 10% or more. Searching 26 crossings in all coordinates changed their barriers by about 20% of their mean, and lowered 5 by over 0.1 eV. In a small cell, VASP's HSE06 repeated 172 sums of the two relaxation energies to 0.3% of their mean in the wider gaps, and to 0.5% in the narrower. In one more it ended in another electronic state, and was 55% higher. A barrier that rests on an extended curve is rough. Searching 61 defects again, with three times the random moves, found a lower state at 7 of their 183 stable charges (4%).", "definitions": "Q is the mass-weighted distance along the straight line from the higher charge's minimum (x = 0) to the lower's (x = 1). A charge's relaxation energy is its energy at the other's structure above its own minimum. Its phonon energy is from the cell's curvature along Q about that minimum, and its Huang–Rhys factor counts the phonons in its relaxation. A barrier on the curves is the least classical energy at which the two states meet, with the carrier at its band's edge. Tunnelling or a crossing off the line can make a real activation energy far lower, and a repulsive centre's field adds to it. Marcus's is (released − λ)²/4λ, for the mean relaxation energy λ, where the two are within twofold. A capture is inverted if it releases more than the final charge's relaxation energy. Light's energies are vertical ones, between the level and that band's edge. They're given where they lie in the gap and both charges keep the carrier on the defect, and don't show that it glows. A width is at half height, for a Gaussian. It takes one vibration along the line for all those in the cell, and so is narrower than they would give wherever soft and stiff ones both take part. A cross-section is for direct capture by many phonons alone, into one final structure, and is the coefficient over √(3kT/m), with the density-of-states mass. It leaves out capture through excited or hydrogen-like states, other vibrations, Auger capture and light, so a real one can be far larger. The carrier is taken to be in its band, though many oxides trap holes by themselves. A host's atom between the sites, with an empty site beside it, has sometimes just swung aside by about 1 Å, with its bonds whole. A small v is a vacancy.", "notes_with_values_in_HSE06_unless_they_name_another_method": ["In this host HSE06 traps a hole with no defect, about 0.29 eV from its band's edge. So a defect binds one only by as much as its level is deeper than that.", "Some of these results are doubtful; see the notes after them."], "band_gap_eV": {"HSE06": 5.24, "DD-r²SCAN": 6.03, "HISS": 5.89, "r²SCAN": 4.23}, "level_above_valence_band_eV": {"HSE06": 3.45, "DD-r²SCAN": 3.7, "HISS": 3.84, "r²SCAN": 2.69}, "distance_between_the_minima_u½Å": {"HSE06": 3.54, "DD-r²SCAN": 3.39, "HISS": 3.43, "r²SCAN": 3.3}, "longest_move_of_an_atom_Å": {"HSE06": 0.16, "DD-r²SCAN": 0.14, "HISS": 0.14, "r²SCAN": 0.14}, "part_of_each_relaxation_energy_from_ions_beyond_the_cell_eV": 0.31, "states": [{"charge": 4, "net_spin_μB": 0, "structure_in_HSE06": "One O lies between the sites, with 1 C at 1.29 Å, 1 O at 2.20 Å and 3 La at 2.48 to 2.88 Å. One O lies between the sites, with 1 C at 1.29 Å, 1 O at 2.20 Å and 4 La at 2.49 to 3.27 Å. One C lies between the sites, with 2 O at 1.29 Å and 3 La at 2.68 to 2.79 Å. A 4-fold site of O is empty, 1.96 Å from the O, 1.95 Å from the O and 1.07 Å from the C. A 4-fold site of O is empty, 3.11 Å from the O, 1.01 Å from the O and 2.29 Å from the C. A 4-fold site of O is empty, 1.01 Å from the O, 3.12 Å from the O and 2.30 Å from the C. Of the host's other atoms, these have drawn together: La–O from 3.68 to 2.73 Å.", "relaxation_energy_eV": {"HSE06": 1.54, "DD-r²SCAN": 1.59, "HISS": 1.65, "r²SCAN": 1.41}, "phonon_energy_meV": {"HSE06": 27, "DD-r²SCAN": 30, "HISS": 30, "r²SCAN": 28}, "Huang_Rhys_factor": {"HSE06": 50.0, "DD-r²SCAN": 48.0, "HISS": 50.0, "r²SCAN": 43.0}}, {"charge": 3, "net_spin_μB": 1, "structure_in_HSE06": "One C lies between the sites, with 2 O at 1.39 Å and 4 La at 2.59 to 3.21 Å. Of the host's other atoms, these have drawn together: La–O from 3.68 to 2.90 Å. Of the host's other atoms, these have drawn apart: O–La from 2.37 to 3.25 Å and La–O from 2.37 to 3.21 Å.", "relaxation_energy_eV": {"HSE06": 1.21, "DD-r²SCAN": 1.28, "HISS": 1.33, "r²SCAN": 1.11}, "phonon_energy_meV": {"HSE06": 28, "DD-r²SCAN": 29, "HISS": 30, "r²SCAN": 28}, "Huang_Rhys_factor": {"HSE06": 37.0, "DD-r²SCAN": 38.0, "HISS": 39.0, "r²SCAN": 34.0}}], "electron_capture": {"reaction": "C_O(+4) + e⁻ → C_O(+3)", "centre": "attractive", "energy_released_eV": {"HSE06": 1.79, "DD-r²SCAN": 2.33, "HISS": 2.05, "r²SCAN": 1.54}, "barrier_rests_on_an_extended_curve_in": "DD-r²SCAN and r²SCAN", "barrier_on_the_curves_eV": {"r²SCAN": 0.06}, "Marcus's_barrier_eV": {"HSE06": 0.03, "DD-r²SCAN": 0.14, "HISS": 0.05, "r²SCAN": 0.02}, "emitted_light_eV": {"HSE06": 0.58, "DD-r²SCAN": 1.05, "HISS": 0.72, "r²SCAN": 0.43}, "its_width_at_0_K_eV": {"HSE06": 0.43, "DD-r²SCAN": 0.45, "HISS": 0.46}, "absorbed_light_that_frees_the_carrier_eV": {"HSE06": 3.33, "DD-r²SCAN": 3.93, "HISS": 3.7, "r²SCAN": 2.95}, "doubts_on_the_cross_section": "With the coupling at C_O(+4) instead, HSE06 gives 4.3e-16 cm². A value over 4.1e-14 cm² passes what s-wave scattering allows at 300 K, so it only shows that the capture is very fast.", "direct_multiphonon_cross_section_at_300_K_cm²": {"HSE06": 2.3e-14, "DD-r²SCAN": 6e-17, "HISS": 6.4e-15, "r²SCAN": 8.2e-14}, "its_range_among_the_hybrids_in_decades": 2.6, "in_HSE06": {"coupling_eV_per_u½Å": 0.022, "coupling_taken_at": "C_O(+3)", "Sommerfeld_factor_at_300_K": 25.0, "coefficient_at_300_K_cm³_per_s": 2.6e-07, "cross_section_cm²": {"150 K": 2.1e-14, "450 K": 2.9e-14}, "its_activation_energy_near_300_K_eV": 0.01}}, "hole_capture": {"reaction": "C_O(+3) + h⁺ → C_O(+4)", "centre": "repulsive", "energy_released_eV": {"HSE06": 3.45, "DD-r²SCAN": 3.7, "HISS": 3.84, "r²SCAN": 2.69}, "Marcus's_barrier_eV": {"HSE06": 0.78, "DD-r²SCAN": 0.89, "HISS": 0.93, "r²SCAN": 0.41}, "emitted_light_eV": {"HSE06": 1.91, "DD-r²SCAN": 2.11, "HISS": 2.19, "r²SCAN": 1.28}, "its_width_at_0_K_eV": {"HSE06": 0.57, "DD-r²SCAN": 0.59, "HISS": 0.6, "r²SCAN": 0.54}, "absorbed_light_that_frees_the_carrier_eV": {"HSE06": 4.66, "DD-r²SCAN": 4.98, "HISS": 5.17, "r²SCAN": 3.79}, "doubts_on_the_cross_section": "A point charge overstates the repulsion of so heavy or weakly screened a carrier.", "direct_multiphonon_cross_section_at_300_K_cm²": {"HSE06": "under 1e-24", "DD-r²SCAN": "under 1e-24", "HISS": "under 1e-24", "r²SCAN": 1e-22}, "in_HSE06": {"coupling_eV_per_u½Å": 0.015, "coupling_taken_at": "C_O(+4)", "Sommerfeld_factor_at_300_K": 3.3e-05}}, "agreement_between_methods": {"the_level_lies": {"in the gap's upper half": "HSE06, DD-r²SCAN, HISS and r²SCAN"}, "the_lower_barrier_on_the_curves_is": {"the electron's": "HSE06, DD-r²SCAN, HISS and r²SCAN"}, "the_electron's_capture_is": {"inverted": "HSE06, DD-r²SCAN, HISS and r²SCAN"}, "the_hole's_capture_is": {"inverted": "HSE06, DD-r²SCAN, HISS and r²SCAN"}, "range_of_λ_among_the_hybrids_as_percent_of_its_mean": 8}, "atoms_in_HSE06": {"orbital_that_takes_the_carrier": "By Löwdin's projections at x = 0.5 and one k-point, which can make like atoms differ, it has 43% on C1 (mostly p), 12% on O1 (mostly p), 12% on O2 (mostly p), 6% on La1 (mostly d), 5% on La7 (mostly d) and 5% on La8 (mostly d), and 1% on the half of the atoms that is furthest from the defect.", "bonds_and_near_distances_that_change_most_Å_from_+4_to_+3": ["La3–O1 2.879 → 2.665", "La2–O2 2.889 → 2.677", "La6–C1 2.790 → 2.589", "La1–C1 3.407 → 3.211", "La6–O6 2.729 → 2.899", "La1–O7 2.522 → 2.675"], "columns": "atom | place at x = 0, in Å from the defect's middle | move to x = 1, in Å | moments at x = 0 and 1, in μB | Bader charges likewise", "nearest_atoms": ["C1 | -0.02 0.01 0.50 | 0.11 -0.06 -0.04 | 0.00 0.43 | 1.12 0.44", "O1 | 0.46 1.01 -0.18 | -0.09 0.12 -0.07 | 0.00 0.14 | -1.33 -1.29", "O2 | -0.63 -0.91 -0.17 | -0.14 0.02 -0.07 | 0.00 0.14 | -1.33 -1.29", "La1 | 2.72 -1.55 1.80 | -0.07 0.03 -0.07 | 0.00 0.04 | 2.14 2.14", "La2 | -3.23 -0.38 -1.30 | 0.05 0.00 0.03 | 0.00 0.01 | 2.16 2.16", "La3 | -1.30 3.00 -1.29 | 0.03 -0.03 0.04 | 0.00 0.01 | 2.16 2.16", "La4 | -1.24 -3.92 -1.33 | 0.01 0.03 0.01 | 0.00 0.00 | 2.15 2.14", "La5 | 2.78 3.06 -1.34 | -0.02 -0.03 0.01 | 0.00 0.00 | 2.15 2.14", "La6 | 0.93 -0.53 -2.07 | 0.00 0.00 0.13 | 0.00 0.07 | 2.09 2.08", "La7 | 0.71 2.00 2.14 | -0.03 -0.06 -0.07 | 0.00 0.04 | 2.12 2.11", "La8 | -1.37 -1.61 2.15 | 0.03 0.06 -0.08 | 0.00 0.04 | 2.12 2.10", "O3 | 0.72 3.77 -2.62 | 0.00 0.01 0.00 | 0.00 0.00 | -1.46 -1.46", "O4 | 2.57 2.98 1.06 | 0.01 -0.01 -0.01 | 0.00 0.00 | -1.40 -1.40", "O5 | -2.92 -2.52 -2.61 | 0.00 0.01 0.00 | 0.00 0.00 | -1.46 -1.46", "O6 | 0.79 -0.42 -4.80 | 0.00 0.00 -0.04 | 0.00 0.00 | -1.41 -1.41", "O7 | 4.52 -2.58 3.23 | 0.03 -0.02 0.04 | 0.00 0.00 | -1.45 -1.46"]}, "curves_in_HSE06": {"columns": "x | Q in u½Å | the cell's energy in eV above its own minimum, of C_O(+4) | of C_O(+3). Brackets mark a point that the curve leaves out, as one charge's electrons are changing their state there or before it, and a dash one that wasn't obtained.", "points": ["-1.67 | -5.91 | 2.608 | –", "-1.20 | -4.23 | 1.384 | –", "-0.75 | -2.67 | 0.578 | (2.017)", "-0.34 | -1.22 | 0.128 | 1.442", "0.00 | 0.00 | 0.000 | 0.900", "0.25 | 0.88 | 0.073 | 0.549", "0.50 | 1.77 | 0.298 | 0.262", "0.75 | 2.65 | 0.684 | 0.070", "1.00 | 3.54 | 1.235 | 0.000", "1.36 | 4.81 | 2.306 | 0.159", "1.69 | 5.98 | 3.554 | 0.611", "2.04 | 7.20 | 5.021 | 1.403", "2.40 | 8.49 | (6.625) | 2.598"]}, "host_crystal": {"primitive_cell_Å": ["3.9352 0.0000 0.0000", "-1.9676 3.4080 0.0000", "0.0000 0.0000 6.1270"], "supercell_matrix": [[2, 4, 0], [2, -2, 0], [-1, -2, -2]], "nearest_image_Å": 13.6, "means_over_directions_in_r²SCAN": {"optical_permittivity": 4.45, "static_permittivity": 26.2, "mean_longitudinal_optical_phonon_meV": 64}, "masses_of_one_band_and_valley_in_HSE06": {"electron": {"density_of_states": 1.0, "harmonic_mean": 1.0}, "hole": {"density_of_states": 2.3, "harmonic_mean": 1.9}}}, "notes_on_the_results": {"notes_with_values_in_HSE06_unless_they_name_another_method": ["In C_O(+4), C has left its site.", "This C_O(+3) lies 0.17 eV above the lowest that was found at that charge, and so is metastable. The level between the two charges' lowest states is at 3.29 eV from the valence band's edge.", "C_O(+3) is never the lowest charge (a negative U), by at least 0.35 eV: +4 and +2 are equal at 2.93 eV from the valence band's edge.", "In HSE06 the charge correction of C_O(+4) is large or fits poorly, so the level is less sure."]}, "run_times": ["HSE06 relaxation and search for lower electronic states in our DFT code, 4 runs (120 atoms): 21 to 31 s each on one H100.", "HSE06 in our DFT code: both charges' relaxations, the points of both curves, and the searches for lower electronic states (120 atoms): 152 s on one H100.", "HSE06 relaxation of the perfect supercell, and band edges in the primitive cell, in our DFT code (120 atoms): 19 s on one H200.", "HSE06 electron–phonon couplings with the band edges in our DFT code (120 atoms): 189 s on one H100.", "DD-r²SCAN in our DFT code: both charges' relaxations, the points of both curves, and the searches for lower electronic states (120 atoms): 202 s on one H100.", "DD-r²SCAN relaxation of the perfect supercell, and band edges in the primitive cell, in our DFT code (120 atoms): 19 s on one H200.", "HISS in our DFT code: both charges' relaxations, the points of both curves, and the searches for lower electronic states (120 atoms): 198 s on one H100.", "HISS relaxation of the perfect supercell, and band edges in the primitive cell, in our DFT code (120 atoms): 31 s on one H200.", "r²SCAN in our DFT code: both charges' relaxations, the points of both curves, and the searches for lower electronic states (120 atoms): 938 s on 32 vCPUs (AMD EPYC 9755).", "r²SCAN relaxation of the perfect supercell, and band edges in the primitive cell, in our DFT code (120 atoms): 18 s on 32 vCPUs (AMD EPYC)."]}